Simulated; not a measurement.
{"formula": "Sr5Au2O8", "space_group": "I4/mmm", "property": "Bader charges", "method": {"name": "r²SCAN, with Bader's analysis of the density", "program": "our DFT code", "known_error": "In our tests on over 100 crystals, our DFT code's and VASP's mean charges of an element differed by 0.01 e in the median, and by about 0.3 e at most, in perchlorates, where our DFT code's match a calculation with all the electrons."}, "notes": ["A Bader charge is not an oxidation state: in a salt it's usually smaller, and in an alloy it also counts how the atoms share the space.", "Our own script averages the atoms' charges, and gives any maximum of the density on a bond between two like atoms of a non-metal or metalloid to those atoms.", "The values leave out spin–orbit coupling.", "The remaining notes are on the crystal's structure and ground state.", "In our tests on compounds of Rh, Ir, Pd, Pt or Au with oxygen or a halogen, the gap in r²SCAN was typically 30 to 50% narrower than HSE06's, which may itself be too wide."], "structure": {"cell": {"a": 8.315, "c": 6.526}, "sites": [["Sr", "2a", 0, 0, 0], ["Sr", "8h", 0.2774, 0.2774, 0], ["Au", "4d", 0, 0.5, 0.25], ["O", "16n", 0, 0.2565, 0.2385]], "relaxed_in": "r²SCAN", "starting_structure": "a calculated one from the Materials Project"}, "values": {"mean_charges_e": {"Sr": 1.59, "Au": 0.96, "O": -1.23}, "mean_basin_volumes_Å3": {"Sr": 16.1, "Au": 16.8, "O": 14.0}}, "ground_state": {"method": "r²SCAN", "program": "our DFT code", "energy_above_hull_meV_per_atom": 0, "magnetic_order": "none"}, "run_times": {"this_property": ["Our DFT code, r²SCAN single point with Bader charges (15 atoms, 192 k-points): 14 s on 4 vCPUs (AMD EPYC)."]}}